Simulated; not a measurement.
{"formula": "CsTlY2Se4", "space_group": "P-6m2", "property": "refractive index and optical absorption", "method": {"name": "r²SCAN+rVV10 by independent particles, moved to HSE06's gap, without excitons, local fields, phonons or spin–orbit coupling", "program": "dft", "known_error": "In our tests on 54 crystals with direct gaps over 1.2 eV, it missed the refractive index measured below the gap by 3% on average, while Abbe numbers were about a quarter too high, and absorption near the edge was often only half the measured."}, "notes": ["If p, d or f levels of Tl form a band edge, spin–orbit coupling mixes them, which can shrink the spread between polarisations.", "The onsets share the error of HSE06's gap. In our tests on 150 semiconductors to which it gave 1 to 4 eV, HSE06 missed the measured gap by 0.3 eV on average, and was up to about 1 eV too narrow in ionic ones.", "The remaining notes are on the crystal's structure and ground state.", "The gap in r²SCAN+rVV10 is typically 20 to 30% too narrow, by our tests."], "caution": "Some of these results are doubtful; see the notes after them.", "values": {"refractive_index_at_long_wavelengths": 2.49, "electronic_permittivity": 6.2, "refractive_index_at_589_nm": 2.68, "refractive_index_at_589_nm_by_polarisation": {"across c": 2.67, "along c": 2.7}, "birefringence_at_long_wavelengths": 0.023, "birefringence_at_589_nm": 0.028, "abbe_number": null, "onset_of_direct_absorption_at_1_per_μm_eV": 3.07, "onset_above_band_gap_eV": 0.84, "onset_of_direct_absorption_at_10_per_μm_eV": 3.52, "direct_absorption_at_589_nm_per_μm": 0, "efficiency_of_an_ideal_solar_cell_0.5_μm_thick_by_direct_absorption_percent": 2.6}, "structure": {"cell": {"a": 4.172, "c": 16.018}, "sites": [["Cs", "1a", 0, 0, 0], ["Tl", "1d", "1/3", "2/3", 0.5], ["Y", "2i", "2/3", "1/3", 0.2606], ["Se", "2g", 0, 0, 0.3588], ["Se", "2h", "1/3", "2/3", 0.1624]], "relaxed_in": "r²SCAN+rVV10", "starting_structure": "a calculated one from the Open Quantum Materials Database"}, "ground_state": {"method": "r²SCAN+rVV10", "program": "dft", "energy_above_hull_meV_per_atom": 1, "magnetic_order": "none"}, "notes_on_the_results": {"notes": ["Every transition is moved up by 0.37 eV, which makes the least direct gap 3.04 eV, as in HSE06. The band gap in HSE06 is 2.23 eV, and without phonons nothing is absorbed between the two.", "The transition across r²SCAN+rVV10's least direct gap, at A, is allowed: its Kane energy 2|p|²/m is 2.30 eV, as a mean over polarisations (0.00 across c and 6.9 along c).", "Some polarisation reaches 1 per μm at 3.04 eV, and at 3.24 eV all of them do, a spread of 0.21 eV. By axis, it is first reached at 3.24 eV across c and 3.04 eV along c.", "Up to 10 eV, the mean ε₂, smoothed by 0.1 eV, has peaks of 10 at 4.0 eV, 10 at 6.0 eV and 5.7 at 7.4 eV.", "The mean index rises by 0.1754 from 656 to 486 nm, for an Abbe number of 9.6, which doesn't count, since with phonons the crystal would absorb some of that light across its indirect gap.", "Sunlight (AM1.5G) offers 10.1 mA/cm² above the band gap of 2.23 eV, of which a film 500 nm thick on a mirror, with no reflection at its front, absorbs 1.5 by direct transitions. With only the radiative loss of a perfect absorber with that gap, a film's efficiency would be 2.6%. With so indirect a gap a real film also absorbs with a phonon's help, as silicon does, and could be far more efficient.", "Spin–orbit coupling, which is left out, narrows the least direct gap by 0.09 eV, and may move the onsets by as much."]}, "run_times": {"this_property": ["HSE06 single point with band energies (8 atoms, 72 k-points, bands at 1 k-point): 56 s on 16 vCPUs (Intel Xeon).", "r²SCAN+rVV10 single point with independent-particle optics (8 atoms, 98 k-points, 107 bands, k·p interpolation between the k-points): 91 s on 4 vCPUs (Intel Xeon).", "r²SCAN+rVV10 single point with independent-particle optics (8 atoms, 98 k-points, 1 k-point for the optics, 29 empty bands): 44 s on 4 vCPUs (Intel Xeon).", "Together these used 24 vCPU-minutes."]}}